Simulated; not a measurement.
{"formula": "YCuF5", "space_group": "C2/c", "property": "magnetic ground state among collinear orders", "method": {"name": "r²SCAN+U (U = 3 eV on Cu)", "program": "dft", "known_error": "It can choose the wrong order, or give one to a crystal that really has none, and on three antiferromagnets of divalent Cu in our tests, r²SCAN with a U made the strongest coupling 1.3 to 1.9 times the measured one. Its competing phases and elements may have used one too. Put on one zero, their energies agreed within 0.13 meV per atom in nine of ten, but about one magnetic run in fifty ended in another state."}, "notes": ["The moments are spins alone, and a site's is that within a sphere whose radius is about 0.4 of its atom's shortest bond.", "A label such as F3 counts that element's sites, in the structure's order.", "In our tests on five chlorides and bromides, the gap in r²SCAN with a U was up to 1.5 eV too narrow. We have tested no fluoride, whose gap may be several eV too narrow."], "caution": "Some of these results are doubtful; see the notes after them.", "structure": {"cell": {"a": 8.737, "b": 6.935, "c": 7.274, "beta": 113.56}, "sites": [["Y", "4e", 0, 0.4416, 0.25], ["Cu", "4a", 0, 0, 0], ["F", "4e", 0, 0.1131, 0.25], ["F", "8f", 0.0147, 0.3224, 0.9639], ["F", "8f", 0.2314, 0.0358, 0.6237]], "relaxed_in": "r²SCAN+U (U = 3 eV on Cu)", "starting_structure": "a calculated one from the Alexandria database"}, "values": {"magnetic_order": "antiferromagnetic", "kind_of_order_is_decided_in_this_method": true, "net_moment_μB_per_formula_unit": 0.0, "site_moments_μB": {"Cu": [0.81, -0.81], "F3": [0.04, -0.04]}, "list_of_orders": [{"order": "spins opposed in all of the Cu–Cu pairs at 3.64 Å, all at 5.58 Å and none at 5.62 Å", "energy_meV_per_magnetic_atom": -6.9}, {"order": "the ground state's order (spins opposed in all of the Cu–Cu pairs at 3.64 Å, none at 5.58 Å and all at 5.62 Å)", "energy_meV_per_magnetic_atom": -6.9}, {"order": "spins opposed in all of the Cu–Cu pairs at 3.64 Å, half at 5.58 Å and half at 5.62 Å", "energy_meV_per_magnetic_atom": -6.2}, {"order": "spins opposed in half of the Cu–Cu pairs at 3.64 Å, all at 5.58 Å and half at 5.62 Å", "energy_meV_per_magnetic_atom": -3.4}, {"order": "parallel spins", "energy_meV_per_magnetic_atom": 0}]}, "ground_state": {"method": "r²SCAN+U", "program": "dft", "energy_above_hull_meV_per_atom": 57}, "notes_on_the_results": {"notes": ["By their coarse meshes of k-points, the list's energies can be several meV off.", "Spins are opposed in all of the Cu–Cu pairs at 3.64 Å. The spins form alternating (001) layers, 3.3 Å apart.", "This is the lowest state found from 11 collinear starts. The list's distances and energies, per Cu, are from rougher runs with fewer k-points, on the structure relaxed from parallel spins. With the full k-points, and relaxed only where that promised a gain, this state lies 6.9 meV per Cu below parallel spins. Relaxing this order promised next to no gain, so its structure is the one to which the parallel start relaxed. The list leaves out further states, from −3.4 up.", "The electrons with a U may settle in several states, and this is the lowest that a search found in this cell."]}}